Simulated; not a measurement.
{"formula": "TiMoC2", "space_group": "R-3m", "property": "plasma frequency and Fermi velocity", "method": {"name": "r²SCAN", "program": "The DFT code and BoltzTraP2 26.3.1", "known_error": "In our tests on 28 metals, its plasma frequencies missed the measured ones by 13% in the median and were mostly too high, most of all in the magnets Fe and FeSn, at 1.7 and 2.6 times the measured."}, "notes": ["BoltzTraP2 interpolated the bands from 512 irreducible k-points. The sums over the Fermi surface are at 300 K, without spin–orbit coupling. The plasma frequency is Drude's, unscreened. All electrons are taken to have one mean free path λ, which isn't calculated. Correlations that make electrons heavier are left out."], "structure": {"cell": {"a": 3.052, "c": 15.125}, "sites": [["Ti", "3a", 0, 0, 0], ["Mo", "3b", 0, 0, 0.5], ["C", "6c", 0, 0, 0.2511]], "relaxed_in": "r²SCAN", "starting_structure": "a calculated one from the Materials Project"}, "values": {"plasma_frequency_eV": 5.12, "rms_fermi_velocity_1e5_m_per_s": 5.69, "resistivity_times_mean_free_path_1e-16_ohm_m2": 10.9, "lowest_plasma_frequency_eV": 4.31, "highest_plasma_frequency_eV": 5.48, "resistivity_times_mean_free_path_along_best_axis_1e-16_ohm_m2": 9.48, "resistivity_times_mean_free_path_along_worst_axis_1e-16_ohm_m2": 15.3}, "ground_state": {"method": "r²SCAN", "program": "dft", "energy_above_hull_meV_per_atom": 109, "magnetic_order": "none"}, "notes_on_the_results": {"notes": ["The plasma frequency is 5.48 eV in the ab plane and 4.31 along c, with a root mean square of 5.12. On their own k-mesh, these sums have 0.32 states per eV and atom at the Fermi level.", "The resistivity times λ is 9.48 × 10⁻¹⁶ Ω m² in the ab plane and 15.3 along c, with a harmonic mean of 10.9.", "The remaining notes are on the crystal's structure and ground state.", "The crystal lies 109 meV per atom above another structure of this formula, one from our own calculations in space group P6_3/mmc."]}, "run_times": {"this_property": ["r²SCAN single point with band energies, 3 runs (4 atoms, 1,323 k-points): from 9 s (bands at 213 k-points) to 11 s (bands at 512 k-points) on 4 vCPUs (AMD EPYC), summing to 29 s.", "BoltzTraP2, band interpolation and Boltzmann transport, 2 runs (4 atoms, 5 bands): 13 s (213 irreducible k-points) and 15 s (512 irreducible k-points) on 4 vCPUs (AMD EPYC).", "Together these used 3.8 vCPU-minutes."]}}